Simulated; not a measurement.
{"formula": "LiSr3IrO6", "space_group": "C2/c", "property": "vacancy", "of": {"defect": "O vacancy", "site": ["O", "8f", 0.1297, 0.4138, 0.9137], "charge": 0}, "method": {"name": "r²SCAN supercell, relaxed in a fixed cell", "program": "dft", "known_error": "In 25 pure metals the vacancy's energy was 0.3 eV from the measured one on average and up to 1.1 eV off, and O's in twelve oxides 0.8 eV and up to 1.9; no alloy or metallic compound was checked, and of magnetic compounds only two oxides, whose O vacancies were 0.3 and 0.9 eV too high."}, "notes": ["It is in an antiferromagnetic supercell of 88 atoms that repeats every 11.1 Å.", "In the compound the chemical potential of O is at most its element's, and wherever it is lower, the vacancy costs less by as much.", "Only the neutral defect was calculated, though in a crystal with a gap a charged one may cost less.", "An element's sites are numbered in the order in which the structure lists them.", "The values leave out spin–orbit coupling.", "The remaining notes are on the crystal's structure and ground state.", "The magnetic orders were compared without spin–orbit coupling, which is strong on Ir, and can change which is lowest.", "r²SCAN can choose the wrong magnetic order, or give one to a crystal that really has none."], "caution": "The crystal's structure or ground state is in some doubt; see the notes after the results.", "values": {"formation_energy_with_its_atom_put_in_its_element_eV": 3.79, "the_same_with_no_atom_moved_eV": 4.51, "element_as": "O₂ molecules", "change_of_net_moment_muB": 0.0}, "structure": {"cell": {"a": 9.163, "b": 9.646, "c": 6.757, "beta": 92.5}, "sites": [["Li", "4e", 0, 0.7391, 0.25], ["Sr", "4e", 0, 0.3924, 0.25], ["Sr", "8f", 0.1842, 0.0713, 0.3934], ["Ir", "4c", 0.25, 0.25, 0], ["O", "8f", 0.0721, 0.1524, 0.0553], ["O", "8f", 0.1297, 0.4138, 0.9137], ["O", "8f", 0.2264, 0.1843, 0.7184]], "relaxed_in": "r²SCAN", "starting_structure": "a calculated one from the Materials Project"}, "ground_state": {"method": "r²SCAN", "program": "dft", "energy_above_hull_meV_per_atom": 0, "magnetic_order": "antiferromagnetic"}, "notes_on_the_results": {"notes": ["Of the sites that DFT relaxed, the cheapest is O2.", "Relaxing moves the nearest atoms: 1 Ir by 0.10 Å inwards; 1 Li by 0.31 Å outwards.", "The crystal's gap in r²SCAN is 0.37 eV, and the vacancy leaves 2.0 electrons in it, about 0.2 eV above the valence band.", "One O lies 6.7 Å away, about as far as the supercell reaches, yet its bond to one Li, which is 4.9 Å from the defect, goes from 2.17 to 2.29 Å. So the distortion may be that of the defect and its copies together, and a lone one's may differ. A learned potential (PET-OMat) gave DFT its first guesses. It also pushed the atoms around this vacancy to look for other minima, and the lowest that it reached in that way led DFT to a higher form. Also relaxed: O1 from the undistorted crystal, 0.01 eV higher (its largest move is Li's 0.27 Å and its highest filled level lies about 0.2 eV above the valence band); O2 from a pushed guess, 0.02 eV higher (its largest move is O's 0.90 Å, its shortest new contact is Li–O at 1.97 Å and its highest filled level lies about 0.3 eV above the valence band); O1 from its first guess, 0.05 eV higher (its largest move is O's 0.70 Å and its highest filled level lies about 0.3 eV above the valence band); O3, 0.09 eV higher.", "The remaining notes are on the crystal's structure and ground state.", "The crystal's relaxation began in space group R-3c with 22 atoms in the primitive cell, and didn't keep that symmetry.", "Against the structure on which the magnetic orders were first compared, the lowest one's relaxation strains the crystal by up to 1.3% and shifts atoms by up to 0.11 Å.", "The ground state's band edges weren't searched for again with spin–orbit coupling, so its gap with that may be too wide.", "Without a U, the gap in r²SCAN of a compound with moments on an open d shell can be several times too narrow.", "By the formula's charges, its Ir has four 5d electrons, and in an octahedron spin–orbit coupling usually leaves such an ion with no moment (J = 0). So the real crystal may well have no moments on Ir, and no order of them. In our tests K₂OsBr₆ and Ba₂YIrO₆ kept their moments even with the coupling, though both are really non-magnetic (Warzanowski et al., doi:10.1103/PhysRevB.108.125120, 2023; and Hammerath et al., arXiv:1707.06027, 2017)."]}, "run_times": {"this_property": ["The learned potential PET-OMat, relaxations of a supercell with a vacancy (87 atoms, 3 defect positions): 1.7 min on 16 vCPUs (AMD EPYC).", "r²SCAN relaxation in a fixed cell, 9 runs (8 k-points, spin-polarised): from 91 s (88 atoms, 5 steps) to 4.5 min (87 atoms, 15 steps) on 16 vCPUs (AMD EPYC), summing to 25 min.", "r²SCAN single point, 21 runs (spin-polarised): from 12 s (44 atoms, 16 k-points) to 4.5 min (87 atoms, 36 k-points) on 16 vCPUs (AMD EPYC), summing to 37 min.", "Together these used 17 vCPU-hours.", "Its runs, timed or not, include those on the perfect crystal, but not any shared ones behind its element's energy."]}}